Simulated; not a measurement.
{"formula": "HgCd3Te4", "space_group": "P-43m", "property": "point defect", "of": {"defect": "interstitial Cd"}, "method": {"name": "r²SCAN+rVV10 supercell at one k-point, searched from several starting structures in PBEsol, corrected for its size, and set against HSE06's band edges", "program": "VASP 6.6.1, with our DFT code for the band edges and the permittivity, and pydefect 0.10.1 for the correction", "known_error": "This sort of defect wasn't checked systematically, but donors' levels deeper than 0.1 eV were 0.4 eV from measured ones on average, and anion vacancies' 0.6 eV; formation energies were 0.5 eV off for Schottky and Frenkel pairs, nearly all in halides, and a like calculation of neutral oxygen vacancies was 0.8 eV off."}, "notes": ["Charges from +2 to −2 were calculated, in a supercell of 48 atoms whose images lie 11.3 Å apart. There, at one mean-value k-point, away from Γ, VASP relaxed twelve defect structures with PBEsol, and then, with r²SCAN+rVV10, the best at each charge that the defect held. A relaxation stops, often at its first step in the second functional, once it is predicted to gain under 4 meV more in the first or 8 meV in the second, and that gain is counted. One that runs out of steps may have up to 50 meV left. The size correction (after Kumagai and Oba) uses a static permittivity of 13.2.", "Only its likeliest places were calculated, so a lower one may have been missed. Only the nearest neighbours are listed, so longer bonds may be left out.", "The remaining notes are on the crystal's structure and ground state.", "The ground state's two gaps alone don't show whether spin–orbit coupling has inverted the bands.", "Without spin–orbit coupling, a narrow gap in r²SCAN+rVV10 of a compound of Sb, Te, Hg or Tl can be too wide as well as too narrow.", "With spin–orbit coupling a gap in r²SCAN+rVV10 is usually too narrow, unless the bands are inverted, so it needn't be nearer the real one than the gap without."], "caution": "Some of these results are doubtful; see the notes after them.", "values": {"host_band_gap_eV": 1.12, "stable_charges": [2, 1, 0], "transition_levels": [{"charges": "+2/+1", "above_valence_band_eV": 1.09, "below_conduction_band_eV": 0.03, "kind": "shallow donor"}, {"charges": "+1/0", "above_valence_band_eV": 1.11, "below_conduction_band_eV": 0.01, "kind": "shallow donor"}], "formation_energy_with_fermi_level_at_valence_band_top_eV": {"+2": 0.0, "+1": 1.1, "0": 2.21}, "formation_energy_with_fermi_level_in_mid_gap_eV": 1.12, "growth_for_these_energies": {"favours_the_defect": "most", "chemical_potentials_from_elements_at_0_K_eV": {"Cd": -0.71}, "in_equilibrium_with": ["elemental Hg", "solid CdTe from the Materials Project"]}, "opposite_growth": {"chemical_potentials_from_elements_at_0_K_eV": {"Cd": -1.03}, "in_equilibrium_with": ["elemental Te", "solid HgTe from the Materials Project"], "adds_to_formation_energy_eV": 0.32}}, "structure": {"cell": {"a": 6.519}, "sites": [["Hg", "1a", 0, 0, 0], ["Cd", "3c", 0, 0.5, 0.5], ["Te", "4e", 0.2506, 0.2506, 0.2506]], "relaxed_in": "r²SCAN+rVV10", "starting_structure": "an ordered model of a disordered alloy, made by putting other elements into a structure from the Materials Project or the Crystallography Open Database and relaxing it with the learned potential PET-OMat"}, "ground_state": {"method": "r²SCAN+rVV10", "program": "our DFT code", "energy_above_hull_meV_per_atom": 4, "magnetic_order": "none"}, "notes_on_the_results": {"notes": ["Aligned by the mean electrostatic potential, HSE06's valence-band top lies 0.21 eV below r²SCAN+rVV10's, and its conduction-band bottom 0.21 eV above r²SCAN+rVV10's, whose gap is 0.70 eV with the supercell's settings. These values leave out spin–orbit coupling, which narrows the ground state's gap by 0.26 eV. Unless it is said below, a deep level stays put while those edges move, so its depth changes by that edge's shift.", "The level (+2/+1) is shallow: no deeper state of its electron was found by a search that began in PBEsol, and a hydrogen-like model with a calculated band mass of 0.085 free-electron masses binds it by roughly 0.027 eV. The level (+1/0) is shallow: no deeper state of its electron was found by a search that began in PBEsol, and a hydrogen-like model with a calculated band mass of 0.085 free-electron masses binds it by under 0.01 eV.", "At a charge of +2, it has 4 Te at 2.88 Å and 6 Cd at 3.35 Å.", "At a charge of 0 it or the atoms near it can rearrange, but the best such structure that was found misses being stable by 0.79 eV where it comes nearest: it has 4 Te at 3.11 Å, 4 Cd at 3.15 to 3.25 Å and 2 Hg at 3.20 to 3.26 Å.", "These energies put the crystal 4 meV per atom above its competing phases of other formulas, which is within the functional's error, so it is taken as level with them, which narrows the chemical potentials' range or fixes them. From its element at 0 K, whatever else that would form, it costs 0.71 eV less.", "With the Fermi level at the valence-band top, the formation energy is 4.37 eV at a charge of −1 and 6.40 eV at −2. By these runs those charges are never stable, and in a larger cell the defect may not keep them.", "Another form of this crystal is 1 meV per atom lower, so this one may be unstable to a distortion that this supercell can't hold."]}, "run_times": {"this_property": ["Our DFT code, r²SCAN single point, 2 runs (8 atoms): 6 s (32 k-points) and 10 s (128 k-points) on 4 vCPUs (AMD EPYC).", "Our DFT code, r²SCAN single point with band energies, 3 runs (8 atoms, 5×5×5 k-mesh): from 9 s (bands at 2 k-points) to 16 s (bands at 36 k-points) on 4 vCPUs (AMD EPYC), summing to 35 s.", "Our DFT code, HSE06 single point (8 atoms, 54 k-points): 28 s on 16 vCPUs (AMD EPYC).", "Our DFT code, r²SCAN DFPT Γ-point phonons, permittivity and Born charges with their ground state (8 atoms, 128 k-points, 128-point k-mesh for the density and further k-points of its own for the field's response): 70 s on 16 vCPUs (AMD EPYC).", "pydefect, finite-size charge corrections, 13 runs: 2 to 4 s each on 4 vCPUs, summing to 34 s.", "Its runs, timed or not, include those on the perfect crystal, and any on an element, but not those behind its hull of competing phases."]}}